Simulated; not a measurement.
{"title": "Later ligand exchange, on hydroxylated α-Al₂O₃(0001), with 15.3 bridging OH per nm²: first ZrCp(NMe₂)₃ binds at O–H and loses NMe₂ as HNMe₂; then the grafted group loses NMe₂ as HNMe₂ to another O–H; and in this step the grafted group loses NMe₂ as HNMe₂ to another O–H", "sort": "later ligand exchange", "process": "Steps of this sort occur in a precursor's half-cycle of atomic layer deposition. These molecules and this surface are one of many combinations that were calculated for comparison, and need not be a working process.", "equation": "O–H* + (O)₂Zr(C₅H₅)(NMe₂)* → (O)₃Zr(C₅H₅)* + HNMe₂", "notation": "A star marks what is bound to the surface. The atoms before a grafted atom count the surface's hydrogens that its ligands have taken, and it may be bonded to more. Cp is cyclopentadienyl and NMe₂ is dimethylamido.", "surface": "hydroxylated α-Al₂O₃(0001), with 15.3 bridging OH per nm², carrying the product of O–H* + ZrCp(NMe₂)₃ → O–Zr(C₅H₅)(NMe₂)₂* + HNMe₂, and then of O–H* + O–Zr(C₅H₅)(NMe₂)₂* → (O)₂Zr(C₅H₅)(NMe₂)* + HNMe₂. Its Zr atom is bonded to three O of the face's own", "molecules": ["ZrCp(NMe₂)₃, (cyclopentadienyl)tris(dimethylamido)zirconium", "HNMe₂, dimethylamine"], "series": [{"series": "on several surfaces: first ZrCp(NMe₂)₃ binds at X–H and loses NMe₂ as HNMe₂; then the grafted group loses NMe₂ as HNMe₂ to another X–H; and in this step the grafted group loses NMe₂ as HNMe₂ to another X–H", "what_changes": "the surface", "here": "hydroxylated α-Al₂O₃(0001), with 15.3 bridging OH per nm²"}, {"series": "on hydroxylated α-Al₂O₃(0001), with 15.3 bridging OH per nm²: first M(C₅H₅)(NMe₂)₃ binds at O–H and loses NMe₂ as HNMe₂; then the grafted group loses NMe₂ as HNMe₂ to another O–H; and in this step the grafted group loses NMe₂ as HNMe₂ to another O–H", "what_changes": "the central atom M", "here": "Zr"}, {"series": "on hydroxylated α-Al₂O₃(0001), with 15.3 bridging OH per nm²: first a precursor of Zr binds at O–H and loses NMe₂ as HNMe₂; then the grafted group loses NMe₂ as HNMe₂ to another O–H; and in this step the grafted group loses NMe₂ as HNMe₂ to another O–H", "what_changes": "the rest of the precursor", "here": "ZrCp(NMe₂)₃"}, {"series": "on hydroxylated α-Al₂O₃(0001), with 15.3 bridging OH per nm²: ZrCp(NMe₂)₃ loses one NMe₂ after another, the first as it arrives from the gas", "what_changes": "the number of ligands already lost", "here": 2}], "method": {"slab": "The slab was cut from the bulk crystal, with 4 Al–O₃–Al layers, of which the lowest is held. Each outer Al was replaced by three H. Its back is bare and relaxed. The cell has r²SCAN+rVV10's own lattice constants. For this record DFT relaxed all but the 35 held atoms of the slab's 172 (Al₄₉ZrC₇H₃₀NO₈₄), in a periodic cell of 12.58 by 12.58 Å at 120° (1.37 nm²) that is 25 Å high. Any DFT that went into making the slab beforehand, as for its lattice constants, was done in our DFT code, another plane-wave PAW code.", "dft": "Plane-wave PAW DFT in VASP 6.6.1, with a cutoff of 500 eV, the Γ point alone, Gaussian smearing of 0.01 eV and a dipole correction. Each gas is one molecule in a box, at the same cutoff. The PAW datasets are VASP's Al, C_GW_new, H_GW, N_GW_new, O_GW_new and Zr_sv_GW, whose projectors are applied in real space on slabs. Structures were converged on r²SCAN+rVV10's own forces, to 0.03 eV/Å unless a doubt says otherwise, by our optimiser, in which a learned potential only chooses the next point. Each energy is then a single point from a fresh start, with its total moment held at a whole number. Where a closed shell on a slab had orbitals that polarise easily, or a narrow gap, a start with opposed moments was tried too, and a triplet if that won, if the gap was narrow or, in r²SCAN+rVV10, if one atom had filled and empty levels close together. A molecule with a small gap was tried at other total moments. Other methods began from r²SCAN+rVV10's moments, and on a slab kept an open shell's total. The lowest state is given, and that search can miss a lower one. The values in HSE06-D3(BJ), rev-vdW-DF2 and RPBE are such single points on r²SCAN+rVV10's structures, and not those methods' own minima or saddles. RPBE has no dispersion term, so can put a state that dispersion binds, as it does a large adsorbed molecule, far too high. Short launches in RPBE start each run, seed its spins, and print the charges of r²SCAN+rVV10's orbitals, which they then hold still. Their energies and forces, of which VASP can warn, aren't used.", "search": "Paths were searched with the potential PET-MAD (PET-MAD-S 1.6, learned from r²SCAN without spin), with D3(BJ) added. From 1 choice of reacting atoms it relaxed 194 poses with the bonds half made, tried to climb from 10 of them to saddles, and drove the bonds from 20 other starts, and found 5 paths, repeats included. A second learned potential made 118 further searches for saddles. The path that is given began as the second potential's proposal. One of the lowest paths was then tried in DFT. Each saddle has a negative curvature in DFT, and was followed down on both sides. A lower path, or another reaction altogether, may exist.", "zero_point_terms": "They are harmonic, from the vibrations of 11 atoms at and around the reacting bonds, with all the others held. Each is for r²SCAN+rVV10's own states, and needn't suit a method whose value is between others. DFT's are from central differences of 0.03 Å, which soften the turning of an X–H, so that a free H₂'s or HF's reads up to about 200i cm⁻¹. "}, "known_errors": ["This sort of step missed our check against measurements. Against 4 measured apparent activation energies, of silanes with silica's OH and of water with Al–CH₃, with zero-point terms added, r²SCAN+rVV10 was off by 0.27 eV on average (31% of their mean size), and too low in 2. On the same structures the error was 0.26 eV (30%) in HSE06-D3(BJ), 0.28 eV (33%) in rev-vdW-DF2, 0.48 eV (56%) in RPBE. Of 5 differences over 0.3 eV between those cases, r²SCAN+rVV10 had the right sign in 3, and was off by 0.45 eV (55%) on average. One reference was measured in supercritical CO₂, and one is our slope through two measured rates. No barrier of a metal precursor, or on a nitride, was checked. As a rough test of energies, one molecule's ligand exchanges in r²SCAN+rVV10 released this share of a whole cycle's measured heat, which includes the film's condensation: 72% for Al₂O₃. These checks, and any counts of repeated searches, are from calculations in our DFT code, another code. On our DFT code's structures for 81 cases, VASP's barriers and energies differed from that code's by a mean 0.016 eV in r²SCAN+rVV10 (1.4% of their mean size), by 0.009 eV or less in HSE06-D3(BJ) and RPBE (under 1%), and by 0.031 eV in rev-vdW-DF2 (3%). In the 38 quickest of 64 cases that were repeated whole, r²SCAN+rVV10's values differed by a median 0.013 eV (1%). But three of those searches ended with another path or site, and had values up to fourfold, or 1.5 eV, apart.", "In 97 random steps of this kind, searched with one potential, a second search with twice the tries found a path more than 0.1 eV lower, or one with no barrier, in 16, where barriers averaged 0.9 eV. Three slower ones hadn't ended, and neither search can find a mechanism that wasn't among its routes.", "In our DFT code, a finer k-mesh moved barriers and reaction energies by under 0.01 eV on average (under 1%), and by 0.17 eV at most.", "Energies are electronic ones, extrapolated to no smearing, with no zero-point, thermal or entropy terms and no spin–orbit coupling. They hold for this slab and coverage, and the slab's size wasn't varied for this case."], "doubts": ["Some of these results are doubtful; see the notes after them."], "reacting_bonds": {"site_and_mechanism": "at the bound HNMe₂", "bonds_to_break": ["Zr153–N165"]}, "outcome": "One saddle was found on the path. The path's largest rise is from the surface before the step to the products apart.", "values": [{"quantity": "barrier", "definition": "The energy of the saddle less that of the surface before the step. The path itself starts 0.49 eV above the latter, and no barrier between those two was calculated.", "eV": {"r²SCAN+rVV10": 0.81, "HSE06-D3(BJ)": 0.72, "rev-vdW-DF2": 0.76, "RPBE": 0.34}, "agreement": "The slab's 3 methods with dispersion span 0.09 eV, or 11% of r²SCAN+rVV10's value.", "zero_point_term_to_add_eV": {"r²SCAN+rVV10": -0.05}}, {"quantity": "reverse barrier", "definition": "The energy of the saddle less that of the path's end.", "eV": {"r²SCAN+rVV10": 0.09, "HSE06-D3(BJ)": 0.1, "rev-vdW-DF2": 0.09, "RPBE": 0.21}, "agreement": "The slab's 3 methods with dispersion span 0.01 eV.", "zero_point_term_to_add_eV": {"r²SCAN+rVV10": 0.01}}, {"quantity": "largest rise", "definition": "Each method's own largest rise from one state to a later one, between the reactants and the products, among the states that it calculated. In r²SCAN+rVV10 it's from the surface before the step to the products apart.", "eV": {"r²SCAN+rVV10": 1.17, "HSE06-D3(BJ)": 1.08, "rev-vdW-DF2": 1.05, "RPBE": 0.34}, "agreement": "The slab's 3 methods with dispersion span 0.12 eV, or 10% of r²SCAN+rVV10's value.", "zero_point_term_to_add_eV": {"r²SCAN+rVV10": -0.08}}, {"quantity": "reaction energy", "definition": "The energy of the products apart less that of the surface before the step. It's negative where the step releases energy. The surface after was relaxed from this path's end, and may not be in its lowest form.", "eV": {"r²SCAN+rVV10": 1.17, "HSE06-D3(BJ)": 1.08, "rev-vdW-DF2": 1.05, "RPBE": -0.1}, "agreement": "The slab's 3 methods with dispersion agree on the sign, and span 0.12 eV, or 10% of r²SCAN+rVV10's value. RPBE, without dispersion, has the opposite sign to r²SCAN+rVV10.", "zero_point_term_to_add_eV": {"r²SCAN+rVV10": -0.08}}, {"quantity": "reaction energy before anything leaves", "definition": "The energy of the path's end less that of the surface before the step.", "eV": {"r²SCAN+rVV10": 0.72, "HSE06-D3(BJ)": 0.62, "rev-vdW-DF2": 0.66, "RPBE": 0.13}, "agreement": "The slab's 3 methods with dispersion agree on the sign, and span 0.10 eV, or 14% of r²SCAN+rVV10's value. RPBE, without dispersion, has the same sign as r²SCAN+rVV10.", "zero_point_term_to_add_eV": {"r²SCAN+rVV10": -0.06}}, {"quantity": "desorption energy of what leaves", "definition": "The energy of the products apart less that of the path's end. It includes the surface's relaxation afterwards, and no barrier to it was searched for.", "eV": {"r²SCAN+rVV10": 0.44, "HSE06-D3(BJ)": 0.46, "rev-vdW-DF2": 0.39, "RPBE": -0.23}, "agreement": "The slab's 3 methods with dispersion agree on the sign, and span 0.07 eV, or 16% of r²SCAN+rVV10's value. RPBE, without dispersion, has the opposite sign to r²SCAN+rVV10.", "zero_point_term_to_add_eV": {"r²SCAN+rVV10": -0.02}}], "rate_constants": {"about": "log₁₀ of rates in s⁻¹ over one saddle at one site, by harmonic transition-state theory. Each takes its method's energies, and r²SCAN+rVV10's quantum vibrations of the atoms that the zero-point terms cover, with those under 50 cm⁻¹ raised to that. The spread is that of the methods with dispersion. It isn't the whole error, since tunnelling, other paths, anharmonic motion and the other atoms' entropy are left out. None is given where a barrier is too low for the theory, or from a molecule that the method binds by under 3kT. They haven't been checked against measurements, and aren't rates of growth or etching.", "tables": [{"of": "From the surface before the step over the saddle. The products lie above this saddle, so the whole step can be far slower.", "rates": [{"celsius": 100, "log10_per_second": {"r²SCAN+rVV10": 3.3, "HSE06-D3(BJ)": 4.6, "rev-vdW-DF2": 4.1, "RPBE": 9.8}, "spread_in_decades": 1.3}, {"celsius": 200, "log10_per_second": {"r²SCAN+rVV10": 5.6, "HSE06-D3(BJ)": 6.6, "rev-vdW-DF2": 6.2, "RPBE": 10.7}, "spread_in_decades": 1.0}, {"celsius": 300, "log10_per_second": {"r²SCAN+rVV10": 7.1, "HSE06-D3(BJ)": 7.9, "rev-vdW-DF2": 7.6, "RPBE": 11.3}, "spread_in_decades": 0.8}, {"celsius": 400, "log10_per_second": {"r²SCAN+rVV10": 8.1, "HSE06-D3(BJ)": 8.8, "rev-vdW-DF2": 8.5, "RPBE": 11.7}, "spread_in_decades": 0.7}]}, {"of": "Backwards from the path's end over the saddle. The molecule can desorb instead, so this doesn't rank gases by how readily they react.", "rates": [{"celsius": 100, "log10_per_second": {"r²SCAN+rVV10": 10.9, "HSE06-D3(BJ)": 10.8, "rev-vdW-DF2": 10.8, "RPBE": null}, "spread_in_decades": 0.1}, {"celsius": 200, "log10_per_second": {"r²SCAN+rVV10": 11.2, "HSE06-D3(BJ)": 11.1, "rev-vdW-DF2": 11.1, "RPBE": null}, "spread_in_decades": 0.1}, {"celsius": 300, "log10_per_second": {"r²SCAN+rVV10": 11.3, "HSE06-D3(BJ)": 11.3, "rev-vdW-DF2": 11.3, "RPBE": null}, "spread_in_decades": 0.0}, {"celsius": 400, "log10_per_second": {"r²SCAN+rVV10": 11.5, "HSE06-D3(BJ)": 11.4, "rev-vdW-DF2": 11.4, "RPBE": null}, "spread_in_decades": 0.1}]}]}, "notes": ["A separate search over sites and conformers found no product of this equation alone that lies more than 0.05 eV below this path's.", "HSE06-D3(BJ)'s exact exchange is on VASP's coarser grid (PRECFOCK = Fast). "], "states": {"about": "All of these are r²SCAN+rVV10's, unless a key names another method. An atom's number is its place in the cell, and a bonded neighbour is any atom within about 1.3 times the sum of the covalent radii, which at a saddle can be a mere contact. Energies count from the surface before the step, with any arriving gas far away. An imaginary wavenumber is from DFT's curvature along a direction that the optimiser's model gave, so its size is roughly a lower limit. A slab's gap and edges are those of the whole thin slab at its k-points, surface states and underside included, so they aren't the material's own. Where a molecule has no bound empty level, its LUMO is a state of its box. The dipole is the whole cell's, and is positive where its positive end is on top. Bader's charges are from VASP's smooth valence density, in basins that critic2 found, and in tests lay up to 0.23 e from those of our DFT code (about 6% of Si's, and 10% of H's). Bader's charges are left out where their basins were doubtful, and on a slab with covalent bonds between like atoms, where their signs can mislead. Hirshfeld's are on another scale, and are usually several times smaller. ", "in_order": [{"state": "the surface before the step", "is": "a minimum", "energy_eV": 0.0, "lengths_Å": {"Zr153–N165": 2.49}, "bonded_neighbours_Å": {"Zr153": "O114 1.94, O133 2.04, O121 2.04, N165 2.49, C155 2.59, C156 2.60, C154 2.63, C157 2.63, C158 2.65"}, "hirshfeld_charges_e": {"N165": -0.13}, "gap_eV": {"r²SCAN+rVV10": 4.46, "HSE06-D3(BJ)": 5.09}, "band_edges_from_the_vacuum_eV": {"r²SCAN+rVV10": {"highest_filled": -5.46, "lowest_empty": -1.0}, "HSE06-D3(BJ)": {"highest_filled": -5.95, "lowest_empty": -0.86}}, "dipole_e_Å": 0.81}, {"state": "the path's start", "is": "a minimum", "energy_eV": 0.49, "lengths_Å": {"Zr153–N165": 2.54}}, {"state": "the saddle", "is": "a saddle", "energy_eV": 0.81, "lengths_Å": {"Zr153–N165": 3.73}, "bonded_neighbours_Å": {"Zr153": "O114 1.94, O121 1.98, O133 1.98, C155 2.53, C156 2.54, C154 2.61, C157 2.64, C158 2.68"}, "bader_charges_e": {"Zr153": 2.44, "N165": -1.16}, "hirshfeld_charges_e": {"N165": -0.14}, "gap_eV": {"r²SCAN+rVV10": 4.09, "HSE06-D3(BJ)": 5.08}, "dipole_e_Å": 0.74}, {"state": "the path's end", "is": "a minimum", "energy_eV": 0.72, "lengths_Å": {"Zr153–N165": 4.63}, "bonded_neighbours_Å": {"Zr153": "O114 1.92, O121 1.97, O133 1.97, C156 2.56, C155 2.56, C154 2.59, C157 2.60, C158 2.62"}, "bader_charges_e": {"Zr153": 2.44, "N165": -1.14}, "hirshfeld_charges_e": {"N165": -0.15}, "gap_eV": {"r²SCAN+rVV10": 4.15, "HSE06-D3(BJ)": 5.27}, "dipole_e_Å": 0.67}, {"state": "the surface after the step", "is": "a minimum", "bonded_neighbours_Å": {"Zr153": "O114 1.92, O121 1.97, O133 1.97, C155 2.57, C156 2.57, C154 2.59, C157 2.60, C158 2.62"}, "bader_charges_e": {"Zr153": 2.44}, "gap_eV": {"r²SCAN+rVV10": 4.47, "HSE06-D3(BJ)": 5.49}, "band_edges_from_the_vacuum_eV": {"r²SCAN+rVV10": {"highest_filled": -5.85, "lowest_empty": -1.38}, "HSE06-D3(BJ)": {"highest_filled": -6.47, "lowest_empty": -0.98}}, "dipole_e_Å": 0.63}, {"state": "the leaving gas", "is": "a molecule of C₂H₇N", "bader_charges_e": {"N165": -1.14}, "hirshfeld_charges_e": {"N165": -0.17}, "homo_lumo_gap_eV": {"r²SCAN+rVV10": 5.13, "HSE06-D3(BJ)": 5.61}}]}, "structures": {"about": "Positions in Å of the reacting groups and the atoms that hold them, with the vacuum along +z. The slab is periodic in its plane, so two bonded atoms may be printed a cell apart. The minima and saddles are r²SCAN+rVV10's.", "the path's start": "H141 0.97 4.54 16.44; Zr153 0.28 5.94 13.96; C164 0.52 2.87 15.41; N165 1.20 4.16 15.53; C166 2.66 3.99 15.50; H167 -0.56 3.01 15.46; H168 0.77 2.42 14.45; H169 0.82 2.18 16.22; H170 3.15 4.95 15.66; H171 2.99 3.28 16.27; H172 2.95 3.65 14.50", "the saddle": "H141 1.77 3.43 17.12; Zr153 0.29 5.93 13.87; C164 1.09 2.19 15.67; N165 1.82 3.37 16.11; C166 3.22 3.35 15.70; H167 0.08 2.19 16.10; H168 0.99 2.21 14.59; H169 1.58 1.24 15.96; H170 3.77 4.15 16.20; H171 3.72 2.39 15.93; H172 3.27 3.54 14.63", "the path's end": "H141 2.46 2.24 17.36; Zr153 0.29 5.95 13.82; C164 1.28 1.88 15.75; N165 2.21 2.70 16.50; C166 3.41 2.99 15.73; H167 0.40 1.65 16.37; H168 0.94 2.43 14.86; H169 1.71 0.92 15.40; H170 4.12 3.56 16.34; H171 3.93 2.08 15.37; H172 3.15 3.60 14.86"}, "notes_on_the_results": {"doubts": ["The hydrogen had already passed to the ligand as the surface relaxed, so this step is only the HNMe₂ leaving.", "On the prepared surface one NMe₂ had taken a further hydrogen, which the equations don't show.", "The path's start lies 0.49 eV above the surface before the step. No path up to it was converged, so a higher saddle may lie there.", "At the saddle none of the step's own bonds is clearly forming or breaking: each is either well beyond a bond's length or little changed by the unstable mode, in which H141 moves most. So it's either a very loose saddle or that of another motion on the way, such as a group's turning. Values that rest on it are this path's, and a better path may lie lower."]}, "run_times": ["search for the lowest product with the learned potential PET-MAD and D3(BJ), 3 runs (172 to 192 atoms): 433 to 1,007 s each on 16 vCPUs (AMD EPYC, Intel Xeon).", "first guesses at the step's saddles with the learned potential PET-MAD and D3(BJ), 3 runs (172 to 192 atoms): 257 to 1,523 s each on 16 vCPUs (AMD EPYC).", "relaxations with a learned potential, and not DFT, 3 runs (162 to 182 atoms): 9 to 87 s each on one shared H100.", "checks of the proposed structures with the learned potential PET-MAD and D3(BJ), 4 runs (172 to 192 atoms): 62 to 195 s each on 8 vCPUs (AMD EPYC, Intel Xeon).", "r²SCAN+rVV10 relaxation in VASP, with the learned potential PET-MAD choosing the steps, 17 runs (154 to 182 atoms): 376 to 1,442 s each on 32 vCPUs (AMD EPYC, Intel Xeon).", "r²SCAN+rVV10 single point in VASP, after a rough start in RPBE, 20 runs (154 to 182 atoms): 305 to 1,642 s each on 32 vCPUs (AMD EPYC, Intel Xeon).", "r²SCAN+rVV10 relaxation of a molecule in VASP, with the learned potential PET-MAD choosing the steps, 3 runs (10 to 38 atoms): 133 to 7,371 s each on 8 vCPUs (AMD EPYC, Intel Xeon).", "r²SCAN+rVV10 single point of a molecule in VASP, after a rough start in RPBE, 3 runs (10 to 38 atoms): 113 to 774 s each on 8 vCPUs (AMD EPYC, Intel Xeon).", "relaxations with the learned potential PET-MAD and D3(BJ), 2 runs (172 to 182 atoms): 245 to 591 s each on 16 vCPUs (AMD EPYC, Intel Xeon).", "search for the step's paths with the learned potential PET-MAD and D3(BJ) (172 atoms): 3,814 s on 16 vCPUs (AMD EPYC).", "searches for saddles and their ends with a learned potential, and not DFT, 3 runs (172 atoms): 11 to 27 s each on one shared H100.", "turning groups about their bonds, with no energies: 4 s on 4 vCPUs (AMD EPYC).", "r²SCAN+rVV10 search for saddles and their ends in VASP, with the learned potential PET-MAD choosing the steps (172 atoms): 2,897 s on 32 vCPUs (AMD EPYC).", "rev-vdW-DF2 single point of a molecule in VASP, after a rough start in RPBE (10 atoms): 59 s on 8 vCPUs (AMD EPYC).", "RPBE single point of a molecule in VASP, after a rough start in RPBE (10 atoms): 37 s on 8 vCPUs (AMD EPYC).", "HSE06-D3(BJ) single point of a molecule in VASP, after a rough start in RPBE (10 atoms): 42 s on 8 vCPUs (AMD EPYC).", "rev-vdW-DF2 single point in VASP, after a rough start in RPBE, 4 runs (162 to 172 atoms): 320 to 376 s each on 16 vCPUs (AMD EPYC).", "RPBE single point in VASP, after a rough start in RPBE, 4 runs (162 to 172 atoms): 251 to 434 s each on 16 vCPUs (AMD EPYC, Intel Xeon).", "HSE06-D3(BJ) single point in VASP, after a rough start in RPBE, 4 runs (162 to 172 atoms): 762 to 954 s each on 32 vCPUs (AMD EPYC, Intel Xeon).", "r²SCAN+rVV10 force constants by finite differences in VASP, 4 runs (162 to 172 atoms): 851 to 9,963 s each on 32 vCPUs (AMD EPYC, Intel Xeon).", "r²SCAN+rVV10 force constants by finite differences in VASP (10 atoms): 1,768 s on 8 vCPUs (AMD EPYC)."]}